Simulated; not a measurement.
{"formula": "BaCoO2", "space_group": "P3_121", "property": "electronic permittivity and Born charges", "method": {"name": "HSE06 perturbation theory, with the ions held, on the structure from r²SCAN+U (U = 2.3 eV on Co), in its magnetic order", "program": "dft", "known_error": "In our tests of HSE06 on 15 magnetic insulators, beside four in which it gave no value or didn't finish, the electronic permittivity was typically 6% from the measured one, and no crystal's mean error was much over 10%, except in two compounds of Eu, whose values were 20 and 51% too high."}, "notes": ["The indices and the reflectance, at normal incidence, hold well below the gap and above the vibrations, and the polarisability is by Clausius and Mossotti's relation. A single permittivity is a mean over directions, and the single index and the reflectance follow from the mean electronic permittivity. The principal indices are listed lowest first, and the birefringence is their spread.", "Tensors have x along a and y in the plane of a and b, and a Born tensor is that of the atom at its site's listed position, with a row for each direction of the field.", "The structure's stability wasn't tested in HSE06.", "The remaining notes are on the crystal's structure and ground state.", "In our tests on oxides, the gap in r²SCAN with a U missed measured ones by 0.5 eV on average, and was about as often too wide as too narrow.", "r²SCAN+U can choose the wrong magnetic order, or give one to a crystal that really has none."], "structure": {"cell": {"a": 5.886, "c": 6.731}, "sites": [["Ba", "3a", 0.346, 0, "1/3"], ["Co", "3b", 0.4152, 0, "5/6"], ["O", "6c", 0.1258, 0.7001, 0.959]], "relaxed_in": "r²SCAN+U (U = 2.3 eV on Co)", "starting_structure": "a calculated one from the Materials Project"}, "values": {"electronic_permittivity": 3.93, "refractive_index": 1.98, "principal_refractive_indices": [1.973, 1.973, 2.001], "birefringence": 0.028, "reflectance_below_the_gap": 0.108, "electronic_polarisability_Å3_per_formula_unit": 7.94, "electronic_permittivity_tensor": [[3.89, 0, 0], [0, 3.89, 0], [0, 0, 4.0]], "born_charges_e": [{"site": "Ba", "mean": 2.68, "tensor": [[2.39, 0, 0], [0, 2.97, -0.08], [0, -0.03, 2.69]]}, {"site": "Co", "mean": 2.03, "tensor": [[1.63, 0, 0], [0, 2.35, -0.22], [0, -0.45, 2.1]]}, {"site": "O", "mean": -2.36, "tensor": [[-2.11, -0.57, 0.33], [-0.37, -2.56, 0.34], [0.2, 0.44, -2.4]]}]}, "ground_state": {"method": "r²SCAN+U", "program": "dft", "energy_above_hull_meV_per_atom": 0, "magnetic_order": "antiferromagnetic"}, "run_times": {"this_property": ["HSE06 single point (24 atoms, 18 k-points, spin-polarised): 4.5 min on 16 vCPUs (AMD EPYC).", "HSE06 DFPT permittivity and Born charges with their ground state (24 atoms, 18 k-points, spin-polarised): 44 min on 32 vCPUs (AMD EPYC).", "Together these used 25 vCPU-hours."]}}